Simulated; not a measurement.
{"formula": "Ta4AlC3", "space_group": "P6_3/mmc", "property": "relaxed structure and ground state", "method": {"name": "SCAN", "program": "VASP 6.6.1", "in_general": "The crystal is relaxed with density functional theory in VASP, a plane-wave PAW code, using SCAN, a meta-GGA functional, with spin. DFT starts from a learned potential's guess (PET-MAD or PET-OMat) where that lies near the starting structure, and from the starting structure too where the guess goes far. A few collinear magnetic orders are tried wherever a moment survives, and the relaxation keeps the starting symmetry unless such an order lowers it. All this is at 0 K, for perfectly ordered crystals, without zero-point energy, spin–orbit coupling, a Hubbard U or long-range dispersion forces. VASP gives the energies, forces and stresses, and our own optimiser moves the atoms and the cell, with the stress corrected for the finite cutoff.", "caveats": ["Two forms have this group. This is β, with some Ta in trigonal prisms of C, and α is calculated apart."]}, "structure": {"cell": {"a": 3.072, "c": 24.538}, "sites": [["Ta", "4f", "1/3", "2/3", 0.0548], ["Ta", "4f", "1/3", "2/3", 0.6593], ["Al", "2c", "1/3", "2/3", 0.25], ["C", "2a", 0, 0, 0], ["C", "4e", 0, 0, 0.1105]], "relaxed_in": "SCAN", "starting_structure": "a calculated one from the Materials Project", "before_relaxation": {"space_group": "P6_3/mmc", "cell": {"a": 3.108, "c": 24.682}, "sites": [["Ta", "4f", "1/3", "2/3", 0.0546], ["Ta", "4f", "1/3", "2/3", 0.6592], ["Al", "2c", "1/3", "2/3", 0.25], ["C", "2a", 0, 0, 0], ["C", "4e", 0, 0, 0.1103]]}}, "values": {"volume_Å3_per_atom": 12.54, "density_g_per_cm3": 13.03, "formation_energy_eV_per_atom": -0.508, "band_gap_eV": 0.0, "magnetic_order": "none"}, "notes_on_the_results": {"notes": ["Relaxed Ta₄AlC₃: space group P6_3/mmc, 16 atoms in the primitive cell, 12.54 Å³ per atom, 13.03 g/cm³", "Neighbours: Ta1 has 6 C (3 at 2.23 and 3 at 2.24 Å) and 12 Ta (6 at 3.07, 3 at 3.12 and 3 at 3.22 Å) [TaC₆ trigonal prism]. Ta2 has 3 C at 2.14 Å, 3 Al at 2.85 Å and 9 Ta (6 at 3.07 and 3 at 3.12 Å). Al has 6 Ta at 2.85 Å and 6 Al at 3.07 Å [anticuboctahedron]. C1 has 6 Ta at 2.23 Å. C2 has 6 Ta (3 at 2.14 and 3 at 2.24 Å).", "Formation energy: −0.508 eV per atom, from bcc Ta (space group Im-3m), fcc Al (space group Fm-3m) and graphite (space group P6_3/mmc).", "Magnetism: no moments. No lower state came from starting with parallel spins.", "Band gap (SCAN): none, so it is a metal. Its electrons could fill whole bands, but these overlap the next by at least 1.71 eV. The density of states at the Fermi level, averaged over about 0.1 eV, is 0.25 per eV per atom."]}, "run_times": {"this_calculation": ["The learned potential PET-MAD, first guess at the structure, which DFT may not use (16 atoms): 8 s on 4 vCPUs (AMD EPYC).", "VASP, SCAN single point, 4 runs (16 atoms): from 15 min (200 k-points, spin-polarised, light settings) to 22 min (36 k-points, spin-polarised, light settings) on 4 vCPUs, summing to 71 min.", "The learned potential PET-OMat, finite-difference Hessian to precondition DFT's relaxation, 2 runs (16 atoms): 8 to 12 s each on 4 vCPUs.", "VASP, SCAN relaxation, 2 runs (16 atoms): 12 min (200 k-points, 4 steps) and 19 min (338 k-points, 3 steps) on 16 vCPUs.", "VASP, SCAN single point with band energies (16 atoms, 338 k-points, bands at 90 k-points): 12 min on 16 vCPUs (AMD EPYC).", "Together these used 16 vCPU-hours."]}}